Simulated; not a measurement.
{"step": "star-C4* → CCC* + C*", "abbreviations": {"star-C4": "three bare carbon atoms around a fourth, C4"}, "face": "CoSi₂(111)", "about": "Part of a survey of atoms and small clusters of C, B, Si and P, some with N or O, which a precursor or co-reactant might leave in the thermal atomic layer deposition of CoSi2 on itself. The slab was cut from the crystal at rev-vdW-DF2's lattice (a = 5.349 Å), and is 10.7 Å thick, with its lowest 50% of atoms held and Si outermost. In rev-vdW-DF2 it had the lowest surface energy of 18 endings of 9 low-index faces that aren't polar, each in its smallest cell, at chemical potentials midway between those of the film's equilibria with its two neighbouring solids. In rev-vdW-DF2's tests of this slab with Cl, CO and an adatom, a finer k-mesh than the energies' moved an energy of adsorption by up to 0.02 eV (1.6%), a wider cell (where the site was the same) by 0.01 eV (1.2%), and more held layers by 0.09 eV (7.5%), where the percentages are of those energies' mean size.", "method": "Plane-wave PAW DFT in our DFT code. rev-vdW-DF2 made the structures and vibrations, from starts that learned potentials proposed, and r²SCAN+rVV10, optB88-vdW and RPBE are single points on those structures. optB88-vdW is close kin to rev-vdW-DF2, so their agreement shows little, and RPBE has no dispersion, so it binds large fragments too weakly. A star marks what is adsorbed. Each fragment is alone in its cell on a clean face, where a film that grows is crowded and rough. Energies are electronic, with no zero-point energy unless they say so. The slab is Co36Si72, with its lowest 54 atoms held, in a cell of 1.12 nm² by 25 Å, with a dipole correction. Its k-mesh is 2×2 shifted for structures and 3×3 shifted for energies, which are extrapolated from a Gaussian smearing of 0.2 eV. Each energy had a search for lower electronic states. rev-vdW-DF2's also tested for a magnet, and the other methods have spin only where it found one. Wavenumbers are with the slab held still, so by the reduced mass the stretch of a bond to one of its atoms is too low, by up to about half where that atom is much the lighter. Reactants and products are each at their lowest found, and apart, from runs that aren't among those timed here. Atoms count as bonded within 1.22 times the sum of their covalent radii plus 0.1 Å, and hollows of different stacking aren't told apart.", "search": "The learned potential PET-MAD began 18 scans and 40 guesses with the bonds half made, and refined the lowest, which it also tried at 24 other places. Another learned potential climbed from 32 copies of the lowest tops. DFT tried 4 of the lowest paths, and a lower one may exist. Moves between sites and conformers are taken to be faster than the step. One calculator jumped between all these structures, which is the likely cause of any warning on its trajectory's energy.", "known_errors": ["Against 15 barriers of small molecules on Ru, Rh, Ir and NiAl, derived from measurements (three are those of functionals that match molecular beams, one of them RPBE), the mean absolute error was 0.41 eV (46% of the mean size) in rev-vdW-DF2, 0.50 (55%) in r²SCAN+rVV10, 0.35 (39%) in optB88-vdW and 0.16 (18%) in RPBE. On average rev-vdW-DF2 put the 7 from the gas 0.56 eV (77%) too low, the 5 splittings on the surface 0.29 eV (31%) too low and the 3 recombinations 0.28 eV (22%) too high. In rev-vdW-DF2, 29 differences between them of over 0.2 eV (0.87 on average) were 58% off, and 86% had the right sign. So rev-vdW-DF2 missed our pass mark (0.2 eV and 25%, with differences under 50% off and 85% right in sign). RPBE met it. Trends between faces are barely tested. No measured case had a halogen, a precursor or a large ligand, or was on Mo or a silicide.", "No measured case had B, Si, P, a bare cluster or a C–C scission, and the error in an energy of formation grows with each atom.", "A random 162 steps were searched again on PET-MAD alone, about three times as hard and from another seed. In rev-vdW-DF2 its top was over 0.1 eV lower (about 14% of a typical barrier) in 24, and that much higher in 11. Only 10 of the lower ones were converged saddles that lead to the products, and those were at most 0.5 eV lower.", "As a test of the program alone, VASP made r²SCAN+rVV10 single points on the same structures for 1099 steps of smaller fragments without spin. Its barriers differed from our DFT code's by a mean 0.004 eV (0.6% of their mean size), and by at most 0.03."], "outcome": "The top is a saddle that was converged on DFT's forces, with a negative curvature along its mode. DFT relaxations from its two sides gave the structures before and after it. Those could stop at 0.05 eV/Å, so either may be a shelf and no true minimum.", "top_above_the_reactants_eV": {"rev-vdW-DF2": 1.32, "r²SCAN+rVV10": 1.4, "optB88-vdW": 1.21, "RPBE": 1.27, "range": "0.19 eV, 15% of their mean size (0.19 eV without RPBE)"}, "reaction_energy_eV": {"rev-vdW-DF2": 0.2, "r²SCAN+rVV10": 0.23, "optB88-vdW": 0.14, "RPBE": 0.25, "range": "0.11 eV, 54% of their mean size (0.09 eV without RPBE)", "signs": "agree"}, "rates": {"about": "By transition-state theory, at kT/h over the highest in free energy of the top and the two sides, with no tunnelling, diffusion or count of equivalent paths. Where two fragments meet, a constant is per site, and is to be multiplied by both coverages. The adsorbate's atoms vibrate harmonically on a rigid slab, with imaginary modes and those under 50 cm⁻¹ raised to that, which understates the entropy of what is loosely bound.", "°C": [200, 300, 400], "forward": {"rev-vdW-DF2_zero_point_change_to_the_top_eV": -0.07, "rev-vdW-DF2_prefactor_over_the_top_at_300_°C_per_s": "1.8e+13", "log10_rate_constant_per_s": {"rev-vdW-DF2": [-0.1, 2.3, 4.0], "r²SCAN+rVV10": [-1.0, 1.5, 3.3], "optB88-vdW": [1.0, 3.2, 4.7], "RPBE": [0.4, 2.7, 4.3], "range": [2.0, 1.7, 1.4], "range_without_RPBE": [2.0, 1.7, 1.4]}}, "backward": {"rev-vdW-DF2_zero_point_change_to_the_top_eV": -0.04, "rev-vdW-DF2_prefactor_over_the_top_at_300_°C_per_s": "1.7e+13", "log10_rate_constant_per_s": {"rev-vdW-DF2": [1.7, 3.7, 5.2], "r²SCAN+rVV10": [1.1, 3.3, 4.8], "optB88-vdW": [2.2, 4.2, 5.6], "RPBE": [2.8, 4.6, 6.0], "range": [1.7, 1.3, 1.2], "range_without_RPBE": [1.1, 0.9, 0.8]}}}, "in_rev-vdW-DF2": {"apart": {"star-C4*": "C to 1 Co and 1 Si (×3)", "C*": "C to 2 Co and 2 Si", "CCC*": "C to 2 Co and 2 Si; C to 1 Co and 2 Si (×2)"}, "along_the_path": {"before": {"eV_against_the_top_on_the_structures_mesh": -0.74, "parting_C1–C2_Å": 1.46, "bonded": "C to 2 Co and 1 Si (×2); C to 1 Co and 1 Si; C to 1 Co and 2 Si"}, "top": {"eV_against_the_top_on_the_structures_mesh": 0.0, "parting_C1–C2_Å": 1.84, "bonded": "C to 2 Co and 2 Si; C to 1 Co; C to 1 Co and 2 Si; C to 1 Si"}, "after": {"eV_against_the_top_on_the_structures_mesh": -1.33, "parting_C1–C2_Å": 3.08, "bonded": "C to 2 Co and 2 Si; C to 1 Si (×2); C to 1 Co and 2 Si"}}, "at_the_top": {"bonds_to_the_slab_Å": {"C1–Si(s)": [1.86, 2.06], "C1–Co(s)": [1.91, 2.0], "C2–Co(s)": [2.1], "C3–Si(s)": [1.89, 1.91], "C3–Co(s)": [2.05], "C4–Si(s)": [1.81]}, "own_bonds_Å": {"C1–C2": 1.84, "C2–C3": 1.45, "C2–C4": 1.33}, "bader_charge_e": -3.57, "bader_charges_e": {"C1": -1.33, "C2": -0.2, "C3": -1.32, "C4": -0.72}, "work_function_eV": {"clean": 5.15, "with_it": 5.21}, "d_band_centre_of_the_bonded_atoms_when_clean_eV": -1.26, "largest_move_of_a_slab_atom_Å": 1.09, "wavenumbers_cm-1": "459i 203 286 382 433 465 552 598 657 751 971 1452", "structure_Å": "C1 0.00 0.00 0.20; C2 -1.39 0.47 1.32; C3 -2.11 -0.79 1.19; C4 -1.61 1.73 1.68; Si(s) -0.04 1.25 -1.43; Co(s) 1.78 0.15 -0.49; Co(s) -1.79 -0.02 -0.68; Si(s) -0.57 -1.73 0.61; Si(s) -3.75 -1.06 0.26; Si(s) -1.90 2.58 0.11"}}, "notes_on_the_results": {"doubts": ["C* moves an atom of the slab by 1.04 Å, so it doesn't simply lie on the face as that was cut.", "CCC* moves an atom of the slab by 1.05 Å, so it doesn't simply lie on the face as that was cut.", "The top moves an atom of the slab by 1.09 Å, so it doesn't simply lie on the face as that was cut.", "The minimum just after the top lies 0.24 eV below the products apart, so the way back from there is that much higher."]}, "run_times": ["a search for a fragment's poses with the learned potential PET-MAD (112 atoms): 572 s on 16 vCPUs (AMD EPYC).", "a search for a step's saddles with the learned potential PET-MAD (112 atoms): 1,227 s on 16 vCPUs (Intel Xeon).", "rev-vdW-DF2 search for a saddle and its ends in our DFT code, with the learned potential PET-MAD choosing the steps, 2 runs (112 atoms): 848 to 851 s each on 16 vCPUs (AMD EPYC, Intel Xeon).", "rev-vdW-DF2 relaxation of a slab in our DFT code (108 atoms): 32 s on 16 vCPUs (AMD EPYC).", "rev-vdW-DF2 single point on a slab in our DFT code, with a search for lower electronic states, 3 runs (108 to 112 atoms): 21 to 806 s each on 16 vCPUs (AMD EPYC, Intel Xeon).", "r²SCAN+rVV10 single point on a slab in our DFT code, with a search for lower electronic states, 2 runs (108 to 112 atoms): 135 to 151 s each on 16 vCPUs (AMD EPYC).", "optB88-vdW single point on a slab in our DFT code, with a search for lower electronic states, 2 runs (108 to 112 atoms): 38 to 90 s each on 16 vCPUs (AMD EPYC).", "RPBE single point on a slab in our DFT code, with a search for lower electronic states, 2 runs (108 to 112 atoms): 31 to 56 s each on 16 vCPUs (AMD EPYC).", "searches for saddles and their ends with a learned potential, and not DFT (112 atoms): 9 s on one shared H100.", "rev-vdW-DF2 force constants of an adsorbate by finite differences in our DFT code (112 atoms): 423 s on 16 vCPUs (AMD EPYC)."]}